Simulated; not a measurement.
{"formula": "Rb2Pd3Se4", "space_group": "Fddd", "property": "point defect", "of": {"defect": "Br on Se's site"}, "method": {"name": "HSE06 supercell at one k-point, with the atoms held where r²SCAN+rVV10 left them after a search in PBEsol, and corrected for its size", "program": "VASP 6.6.1, with our DFT code for the band gap and the permittivities, and pydefect 0.10.1 for the correction"}, "notes": ["Charges from +1 to −1 were calculated, in a supercell of 54 atoms whose images lie 11.0 Å apart. There, at one mean-value k-point, away from Γ, VASP relaxed ten defect structures with PBEsol, and then, with r²SCAN+rVV10, the best at each charge that the defect held. A relaxation stops, often at its first step in the second functional, once it is predicted to gain under 4 meV more in the first or 8 meV in the second, and that gain is counted. One that runs out of steps may have up to 50 meV left. The size correction (after Kumagai and Oba) uses a static permittivity of 8.7 to 10.7 by axis.", "Only the nearest neighbours are listed, so longer bonds may be left out."], "caution": "Some of these results are doubtful; see the notes after them.", "values": {"host_band_gap_eV": 1.63, "stable_charges": [1, 0], "further_charges_may_be_stable": true, "transition_levels": [{"charges": "+1/0", "above_valence_band_eV": 1.11, "below_conduction_band_eV": 0.52}]}, "structure": {"origin_choice": 2, "cell": {"a": 6.36, "b": 11.051, "c": 26.861}, "sites": [["Rb", "16g", 0.125, 0.125, 0.5502], ["Pd", "8a", 0.125, 0.125, 0.125], ["Pd", "16g", 0.125, 0.125, 0.3746], ["Se", "32h", 0.1217, 0.2914, 0.0637]], "relaxed_in": "r²SCAN+rVV10", "starting_structure": "a calculated one from the Materials Project"}, "ground_state": {"method": "r²SCAN+rVV10", "program": "our DFT code", "energy_above_hull_meV_per_atom": 0, "magnetic_order": "none"}, "notes_on_the_results": {"notes": ["VASP then ran HSE06 on four of the defect's structures and on the perfect cell, with the atoms held. Those are the states that were stable in r²SCAN or might become so, and the hybrid hasn't tested any other charge. The valence-band top is the perfect cell's highest level, moved by r²SCAN's step from its k-point to the true top, and the gap of 1.6 eV is HSE06's by our DFT code.", "As the Fermi level rises through the gap, the defect's charge goes from +1 to 0. (+1/0) lies 1.11 eV above the valence-band top and 0.52 eV below the conduction-band bottom. No negative state was found to be stable in the gap (but no starting structure put a second electron into the first one's distortion).", "Counting from the valence-band top, the study from r²SCAN+rVV10's energies, in the same gap, has (+1/0) at 0.94 eV. That study's energy at a charge of 0 isn't plain r²SCAN's, whose self-interaction tends to spread a carrier. The trapped electron's energy is taken from its orbital, as calculated in the same structure without that carrier. Not all of that study's levels are settled.", "At a charge of +1, it has 3 Pd at 2.61 Å and 1 Rb at 3.47 Å, where Se had 3 Pd at 2.47 Å and 1 Rb at 3.56 Å. At a charge of 0, with one unpaired electron and 57% of the atoms' spin on one Pd, it has 3 Pd at 2.62 to 2.84 Å and 2 Rb at 3.46 to 3.64 Å, where Se had 3 Pd at 2.47 Å and 2 Rb at 3.56 to 3.71 Å, and lies 0.3 Å off the site.", "With self-interaction taken out, the study in r²SCAN traps an electron 0.69 eV from the conduction-band bottom, at a charge of 0. Methods can differ by half an eV or more on such a carrier, even on one structure.", "At a charge of −1 the extra electrons spread widely from each of the search's usual starting structures that settled in PBEsol, whose conduction band lies too low. So four distorted starting structures were relaxed again at a k-point where that band lies 0.23 eV higher. The lowest structure that kept those electrons localised gave no such state back at the usual k-point, with its atoms held. A DX centre isn't ruled out.", "The remaining notes are on the crystal's structure and ground state.", "At its size, the gap in r²SCAN+rVV10 is typically 20 to 40% too narrow, by our tests, and can be under half the real one."], "on_the_method": {"known_error": "Twenty donors' levels were 0.13 eV from measured ones on average, but the eight deeper than 0.1 eV were 0.3 off and the worst 1.2."}}, "run_times": {"this_property": ["Our DFT code, r²SCAN single point, 2 runs (18 atoms): 17 s (20 k-points) and 32 s (96 k-points) on 4 vCPUs (AMD EPYC).", "Our DFT code, r²SCAN single point with band energies, 3 runs (18 atoms, 20 k-points): from 12 s (bands at 34 k-points) to 15 s (bands at 43 k-points) on 16 vCPUs (AMD EPYC), summing to 40 s.", "Our DFT code, HSE06 single point with band energies (18 atoms, 50 k-points, bands at 4 k-points): 5.9 min on 32 vCPUs (AMD EPYC).", "Our DFT code, r²SCAN single point with band energies (18 atoms, 75 k-points, bands at 4 k-points): 14 s on 4 vCPUs (AMD EPYC).", "Our DFT code, r²SCAN DFPT Γ-point phonons, permittivity and Born charges with their ground state (18 atoms, 75 k-points, further k-points of its own for the field's response): 2.0 min on 16 vCPUs (AMD EPYC).", "pydefect, finite-size charge corrections, 17 runs: 1 to 4 s each on 4 vCPUs (AMD EPYC), summing to 37 s.", "Its runs, timed or not, include those on the perfect crystal, and the semilocal search for the defect's structures."]}}